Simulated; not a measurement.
{"formula": "Y4ZnC2Bi", "space_group": "P-6m2", "property": "relaxed structure and formation energy", "method": {"name": "r²SCAN", "program": "dft", "known_error": "On alloys and other crystals with few anions or none in our tests, it missed measured formation enthalpies by 0.05 eV per atom and volumes by 1.5% on average. Its competing phases and elements may have used any of our builds. Put on one zero, their energies agreed within 0.13 meV per atom in nine of ten, but about one magnetic run in fifty ended in another state."}, "notes": ["A learned potential took the relaxation's first steps, and DFT finished it. No distortion of lower symmetry was looked for, except any that an order of spins or orbitals brings, so the crystal may be unstable against one.", "The values with spin–orbit coupling rest on a further run, with no atom moved and the spins started along c. All the others leave it out.", "The hull is built from a list of measured and predicted phases of these elements, in the same method. Most of those were relaxed by a learned potential and then loosely by DFT, which in a few left the potential's cell as it was.", "In our tests the cohesive energies of 22 transition metals missed by 0.4 eV per atom on average, and a compound carries its elements' errors in proportion.", "Without spin–orbit coupling, which lowers free atoms of Tl, Pb, Bi and Po, the cohesive energy is too high.", "The states at the Fermi level are averaged over about 0.1 eV.", "A label such as Y1 counts that element's sites, in the structure's order.", "Our list of phases has no other structure of this formula, so none was compared.", "r²SCAN can give a metal moments that are too large, or that the real one lacks, and can choose the wrong order."], "caution": "Some of these results are doubtful; see the notes after them.", "values": {"formation_energy_eV_per_atom": -0.528, "energy_above_hull_meV_per_atom": 91, "cohesive_energy_eV_per_atom": 4.96, "band_gap_eV": 0.0, "states_at_fermi_level_per_eV_per_atom": 0.27, "unenhanced_sommerfeld_coefficient_mJ_per_K2_per_mol_of_atoms": 0.64, "density_g_per_cm3": 6.18, "volume_Å3_per_atom": 21.95, "magnetic_order": "ferromagnetic", "kind_of_order_is_decided_in_this_method": false, "net_moment_μB_per_formula_unit": 1.19, "formation_energy_with_spin_orbit_eV_per_atom": -0.523, "band_gap_with_spin_orbit_eV": 0.0, "states_at_fermi_level_with_spin_orbit_per_eV_per_atom": 0.28, "dimensions_of_bonding": 3, "is_polar": false, "nearest_neighbours_Å": {"Y–C": 2.48, "Y–Zn": 3.13, "Y–Bi": 3.33}, "neighbours": {"Y1": "3 C at 2.48 Å, 3 Bi at 3.33 Å and 9 Y (3 at 3.40 and 6 at 3.67 Å)", "Y2": "3 C at 2.53 Å, 3 Zn at 3.13 Å and 9 Y (3 at 3.40 and 6 at 3.67 Å)", "Zn": "6 Y at 3.13 Å [distorted trigonal prism]", "C": "6 Y (3 at 2.48 and 3 at 2.53 Å) [CY₆ octahedron, angles 86 to 95°]", "Bi": "6 Y at 3.33 Å and 6 Bi at 3.67 Å [anticuboctahedron]"}, "shortest_distances_of_other_pairs_Å": {"Zn–Zn": 3.67}, "lowest_mixture_of_other_formulas": [{"formula": "Y3CBi", "space_group": "Cmmm", "share_of_atoms": 0.5, "formation_energy_eV_per_atom": -0.706, "structure_is_from": "OQMD"}, {"formula": "Y3C4", "space_group": "P4/mnc", "share_of_atoms": 0.263, "formation_energy_eV_per_atom": -0.475, "structure_is_from": "the Materials Project"}, {"formula": "YZn2", "space_group": "Imma", "share_of_atoms": 0.188, "formation_energy_eV_per_atom": -0.453, "structure_is_by_analogy": true}, {"formula": "YBi", "space_group": "Fm-3m", "share_of_atoms": 0.05, "formation_energy_eV_per_atom": -1.128, "structure_is_from": "the Materials Project"}], "energy_above_that_mixture_meV_per_atom": 91}, "structure": {"cell": {"a": 3.669, "c": 15.065}, "sites": [["Y", "2g", 0, 0, 0.3295], ["Y", "2h", "1/3", "2/3", 0.1529], ["Zn", "1a", 0, 0, 0], ["C", "2i", "2/3", "1/3", 0.2441], ["Bi", "1d", "1/3", "2/3", 0.5]], "relaxed_in": "r²SCAN", "before_relaxation": {"source": "a calculated one from the Open Quantum Materials Database", "space_group": "P-6m2", "cell": {"a": 3.657, "c": 15.239}, "sites": [["Y", "2g", 0, 0, 0.3282], ["Y", "2h", "1/3", "2/3", 0.1531], ["Zn", "1a", 0, 0, 0], ["C", "2i", "2/3", "1/3", 0.2435], ["Bi", "1d", "1/3", "2/3", 0.5]]}}, "notes_on_the_results": {"notes": ["Another state ties with parallel spins, which are shown by convention.", "Through its 3 C, each Y shares edges with 3 Y, and corners with 9 Y (Y–C–Y 93 to 178°). That count leaves out Zn and Bi.", "The formation energy is relative to hcp Y (ferromagnetic in r²SCAN, unlike the real metal; the moments lower that metal by about 40 meV per Y atom), hcp Zn, graphite and rhombohedral Bi.", "The magnetic order is undecided, since the lowest states are too close to rank with confidence."]}, "run_times": {"relaxation_and_ground_state": ["The learned potential PET-MAD, first guess at the structure, which DFT may not use (8 atoms): 15 s on 4 vCPUs (AMD EPYC).", "r²SCAN single point, 8 runs (8 atoms): from 7 s (363 k-points, light settings) to 34 s (784 k-points, spin-polarised) on 4 vCPUs (AMD EPYC), summing to 2.4 min.", "r²SCAN single point, 6 runs (spin-polarised): from 16 s (16 atoms, 242 k-points, light settings) to 64 s (32 atoms, 108 k-points, light settings) on 16 vCPUs (AMD EPYC), summing to 3.0 min.", "r²SCAN relaxation (8 atoms, 300 k-points, spin-polarised, 5 steps): 12 s on 16 vCPUs (AMD EPYC).", "r²SCAN single point with band energies (8 atoms, 784 k-points, bands at 125 k-points, spin-polarised): 23 s on 16 vCPUs (AMD EPYC).", "r²SCAN single point with density of states (8 atoms, 128 k-points, 1,024-point k-mesh for the density of states, spin-polarised): 12 s on 16 vCPUs (AMD EPYC).", "r²SCAN+SOC single point with density of states (8 atoms, 128 k-points, 1,024-point k-mesh for the density of states): 26 s on 16 vCPUs (AMD EPYC).", "Together these used 77 vCPU-minutes."]}}